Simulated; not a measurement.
{"material": "GaN with Mg on 6.25% of the cation sites and Mo on 2.08% of the cation sites, stress-free", "wanted": "its permittivity, stiffness and piezoelectric constants", "series": ["GaN with 3n Mg on cation sites and n Mo on cation sites, in a cell of 48 formula units, stress-free: the number n changes"], "method": "Plane-wave PAW DFT in our DFT code, at 0 K, in a neutral periodic cell of 48 formula units, Ga44Mg3MoN48, with a smooth cutoff centred at 570 eV (510 in HSE06). Structures were searched with the learned potential PET-MAD, and relaxed on the forces of r²SCAN+rVV10. The cations are in one fixed quasi-random arrangement. The cell's a and c are relaxed, and it keeps its hexagonal shape. Values in r²SCAN, PBEsol, LDA and HSE06 are each relaxed again in that functional, on its own lattice. Gaps are between the last filled and the first empty level on four k-points that include Γ, after a search for lower electronic states. Optical permittivities and Born charges are by perturbation theory, on k-points that our DFT code refines. The ions' harmonic response, the stiffness and the Berry phases are by finite differences on a shifted 2×2×2 k-mesh, and in HSE06 on those four points.", "definitions": "Permittivities are relative and at fixed strain, stiffnesses are at fixed field, and piezoelectric constants are the proper ones. All are those of one domain, with no part from moving walls, hopping defects or a change of phase. Axis 3 is c, from a cation to the anion that it bonds along c, and the tensors are averaged about it. d33f = e33/C33 and e31f = e31 − e33·C13/C33 are a clamped film's, kt² = e33²/(e33² + ε₀·ε33·C33), and the sound speed is the longitudinal one at open circuit. The effective polar frequency is that at which one vibration with all the Born charges' strength would give the ions' part of the permittivity. The shifts are means along axis 3, for a field or a strain along it, and linearity is tested only there. Coordinations are Hoppe's effective ones.", "known_errors": ["Mean errors of r²SCAN+rVV10 against measurements at room temperature, with marks that were set beforehand: undoped wurtzites' stiffness, 5% on 15 values (mark 10%); undoped wurtzites' piezoelectric constants, 17% on 6 values (mark 20%); undoped wurtzites' static permittivity, 8% on 5 values (mark 15%); d33 in wurtzite alloys other than AlScN, 57% on 4 values (mark 30%), which misses; their gain in d33, 37% on 6 changes with doping (mark 50%); wurtzites' optical permittivity, 12% on 11 values (mark 10%) and 37% on 5 changes with doping (mark 50%), which misses.", "For GaN alone, the sizes were off by these amounts: static permittivity +0 to +1% (2 values); stiffness −2 to +5% (5 values); optical permittivity +1% (1 value).", "Most alloys' measured values are films' or resonators', and laboratories differ by up to about half, so that error may not all be the method's. Strained films, GaN's piezoelectric constants and hosts other than AlN, GaN and ZnO weren't checked against measurements.", "Against denser k-meshes, in three alloys, the semilocal permittivities, stiffnesses and e33 moved by 0.2% at most, and the shears' e by under 2%.", "In 8 polar cells VASP, along our DFT code's patterns of shifts, differed on average by 12.6% in the ions' part of ε33, 1.2% in e33 and 0.3% in C33.", "In 12 nitride alloys, the standard deviation between two or three quasi-random arrangements was 0 to 8% in e33, 1 to 12% in d33f and 0 to 5% in ε33."], "phases": {"wurtzite": {"static_permittivity_33": {"r²SCAN+rVV10": 11.51, "r²SCAN": 11.63, "PBEsol": 12.32, "LDA": 11.81, "HSE06": 11.31}, "static_permittivity_11": {"r²SCAN+rVV10": 10.13, "r²SCAN": 10.2, "PBEsol": 10.79, "LDA": 10.37, "HSE06": 9.85}, "optical_permittivity_33": {"r²SCAN+rVV10": 5.8, "r²SCAN": 5.78, "PBEsol": 6.36, "LDA": 6.18, "HSE06": 5.37}, "optical_permittivity_11": {"r²SCAN+rVV10": 5.57, "r²SCAN": 5.56, "PBEsol": 6.09, "LDA": 5.92, "HSE06": 5.2}, "e33_C_per_m2": {"r²SCAN+rVV10": 0.86, "r²SCAN": 0.78, "PBEsol": 0.83, "LDA": 0.91, "HSE06": 0.79}, "e31_C_per_m2": {"r²SCAN+rVV10": -0.45, "r²SCAN": -0.42, "PBEsol": -0.44, "LDA": -0.48, "HSE06": -0.43}, "e15_C_per_m2": {"r²SCAN+rVV10": -0.29, "r²SCAN": -0.26, "PBEsol": -0.28, "LDA": -0.31, "HSE06": -0.27}, "d33_pm_per_V": {"r²SCAN+rVV10": 3.2, "r²SCAN": 3.0, "PBEsol": 3.3, "LDA": 3.4, "HSE06": 3.0}, "d31_pm_per_V": {"r²SCAN+rVV10": -1.6, "r²SCAN": -1.5, "PBEsol": -1.7, "LDA": -1.7, "HSE06": -1.5}, "d15_pm_per_V": {"r²SCAN+rVV10": -3.2, "r²SCAN": -2.9, "PBEsol": -3.3, "LDA": -3.4, "HSE06": -2.9}, "d33f_pm_per_V": {"r²SCAN+rVV10": 2.37, "r²SCAN": 2.18, "PBEsol": 2.41, "LDA": 2.48, "HSE06": 2.19}, "e31f_C_per_m2": {"r²SCAN+rVV10": -0.68, "r²SCAN": -0.62, "PBEsol": -0.67, "LDA": -0.73, "HSE06": -0.63}, "thickness_coupling_kt2_percent": {"r²SCAN+rVV10": 2.0, "r²SCAN": 1.6, "PBEsol": 1.8, "LDA": 2.1, "HSE06": 1.7}, "C33_GPa": {"r²SCAN+rVV10": 363, "r²SCAN": 359, "PBEsol": 343, "LDA": 367, "HSE06": 361}, "C11_GPa": {"r²SCAN+rVV10": 342, "r²SCAN": 339, "PBEsol": 322, "LDA": 343, "HSE06": 345}, "C12_GPa": {"r²SCAN+rVV10": 133, "r²SCAN": 128, "PBEsol": 125, "LDA": 135, "HSE06": 130}, "C13_GPa": {"r²SCAN+rVV10": 98, "r²SCAN": 94, "PBEsol": 93, "LDA": 100, "HSE06": 96}, "C44_GPa": {"r²SCAN+rVV10": 91, "r²SCAN": 91, "PBEsol": 85, "LDA": 89, "HSE06": 94}, "sound_speed_along_c_km_per_s": {"r²SCAN+rVV10": 7.92, "r²SCAN": 7.89, "PBEsol": 7.71, "LDA": 7.88, "HSE06": 7.91}, "gap_eV": {"r²SCAN+rVV10": 1.26, "r²SCAN": 1.28, "PBEsol": 1.04, "LDA": 0.98, "HSE06": 2.2}, "lattice_constants_A": {"r²SCAN+rVV10": [3.194, 5.184], "r²SCAN": [3.201, 5.195], "PBEsol": [3.2, 5.195], "LDA": [3.17, 5.149], "HSE06": [3.202, 5.188]}, "what_explains_them_in_r²SCAN+rVV10": {"c_over_a": 1.623, "mean_u": 0.3778, "least_and_most_buckling_of_a_column_A": [0.55, 0.68], "volume_per_cation_site_A3": 22.91, "density_g_per_cm3": 5.904, "by_element": {"Ga": {"coordination": 3.9, "bond_A": 1.944, "bader_charge_e": 1.66, "born_charge_11_33_e": [2.66, 2.78], "shift_against_N_pm_per_MV_per_cm": 0.26, "shift_against_N_pm_per_percent_of_strain": 0.83}, "Mg": {"coordination": 3.9, "bond_A": 2.037, "bader_charge_e": 1.7, "born_charge_11_33_e": [1.84, 2.08], "shift_against_N_pm_per_MV_per_cm": 0.29, "shift_against_N_pm_per_percent_of_strain": 1.15}, "Mo": {"coordination": 4.0, "bond_A": 1.872, "bader_charge_e": 2.26, "born_charge_11_33_e": [3.43, 4.48], "shift_against_N_pm_per_MV_per_cm": 0.15, "shift_against_N_pm_per_percent_of_strain": 1.78}, "N": {"coordination": 3.9, "bond_A": 1.948, "bader_charge_e": -1.68, "born_charge_11_33_e": [-2.63, -2.78]}}, "effective_polar_frequency_11_33_per_cm": [537, 505], "ions'_part_of_the_permittivity_33": {"linear": 5.71, "between fields of ±1 MV/cm": 5.72}, "with_the_ions_clamped": {"e33_C_per_m2": -0.83, "C33_GPa": 447}, "ions'_part_of_e33_C_per_m2": {"linear": 1.69, "between strains of ±0.5%": 1.69}}}}, "changes": {"from": "GaN, stress-free", "the wurtzite phase's static permittivity along c": {"r²SCAN+rVV10": 0.97, "r²SCAN": 1.0, "PBEsol": 1.13, "LDA": 1.11, "HSE06": 1.03, "methods_agree_on_the_sign": "yes"}, "the wurtzite phase's e33, in C/m²": {"r²SCAN+rVV10": 0.07, "r²SCAN": 0.05, "PBEsol": 0.08, "LDA": 0.1, "HSE06": 0.02, "methods_agree_on_the_sign": "yes"}, "the wurtzite phase's d33 with its plane clamped, in pm/V": {"r²SCAN+rVV10": 0.41, "r²SCAN": 0.36, "PBEsol": 0.45, "LDA": 0.5, "HSE06": 0.27, "methods_agree_on_the_sign": "yes"}, "the wurtzite phase's thickness coupling kt², in %": {"r²SCAN+rVV10": 0.4, "r²SCAN": 0.2, "PBEsol": 0.3, "LDA": 0.4, "HSE06": 0.1, "methods_agree_on_the_sign": "too close to tell"}, "the wurtzite phase's C33, in GPa": {"r²SCAN+rVV10": -41, "r²SCAN": -40, "PBEsol": -39, "LDA": -42, "HSE06": -40, "methods_agree_on_the_sign": "yes"}}, "r²SCAN+rVV10_structure_of_the_wurtzite_phase": {"cell_A": [[9.583, 0.0, 0.0], [0.0, 11.066, 0.0], [0.0, 0.0, 10.368]], "fractional_positions": {"Ga": "0.9999 0.9998 0.0012; 0.1655 0.2495 0.0025; 0.0009 0.1655 0.2512; 0.1643 0.4163 0.2526; 0.0000 0.9980 0.4982; 0.1659 0.2510 0.4971; 0.0003 0.1645 0.7496; 0.1600 0.4133 0.7528; 0.9998 0.5018 0.0022; 0.1651 0.7508 0.0022; 0.9991 0.6684 0.2503; 0.1650 0.9156 0.2513; 0.9998 0.5001 0.4970; 0.1663 0.7518 0.4963; 0.0005 0.6678 0.7505; 0.1671 0.9171 0.7502; 0.3328 0.9981 0.0023; 0.5000 0.2419 0.0038; 0.3311 0.1666 0.2515; 0.5016 0.4156 0.2499; 0.5002 0.2492 0.4878; 0.3253 0.1610 0.7526; 0.3262 0.5043 0.0050; 0.4991 0.7516 0.0032; 0.3340 0.6709 0.2520; 0.4999 0.9156 0.2512; 0.5006 0.7517 0.4973; 0.3329 0.6754 0.7523; 0.4985 0.9191 0.7509; 0.6673 0.9979 0.0017; 0.8346 0.2491 0.0024; 0.6679 0.1650 0.2499; 0.8330 0.4153 0.2495; 0.6668 0.9971 0.4976; 0.8342 0.2490 0.4979; 0.6737 0.1620 0.7518; 0.8403 0.4133 0.7521; 0.6745 0.5036 0.0042; 0.8357 0.7519 0.0027; 0.8349 0.9161 0.2502; 0.6683 0.5008 0.4890; 0.8330 0.7497 0.4986; 0.6670 0.6754 0.7517; 0.8345 0.9170 0.7499", "Mg": "0.3330 0.9988 0.4968; 0.3323 0.5014 0.4907; 0.6662 0.6682 0.2500", "Mo": "0.5003 0.4158 0.7485", "N": "0.0003 0.0016 0.1877; 0.1656 0.2507 0.1884; 0.9992 0.1653 0.4395; 0.1581 0.4141 0.4377; 0.0001 0.9997 0.6885; 0.1662 0.2504 0.6887; 0.0000 0.1670 0.9377; 0.1663 0.4167 0.9393; 0.9990 0.5001 0.1885; 0.1660 0.7490 0.1878; 0.9988 0.6655 0.4392; 0.1579 0.9140 0.4357; 0.0000 0.5005 0.6883; 0.1663 0.7494 0.6879; 0.0003 0.6662 0.9377; 0.1659 0.9163 0.9392; 0.3320 0.0012 0.1897; 0.4997 0.2485 0.1881; 0.3326 0.1742 0.4372; 0.5079 0.4138 0.4380; 0.3331 0.0000 0.6950; 0.4999 0.2541 0.6926; 0.3326 0.1674 0.9397; 0.4994 0.4157 0.9302; 0.3335 0.4995 0.1901; 0.4930 0.7538 0.1853; 0.3333 0.6746 0.4378; 0.5082 0.9143 0.4361; 0.3399 0.4966 0.7004; 0.4996 0.7514 0.6899; 0.3327 0.6665 0.9382; 0.5007 0.9174 0.9390; 0.6675 0.0003 0.1881; 0.8345 0.2485 0.1894; 0.6680 0.1652 0.4395; 0.8336 0.4154 0.4396; 0.6668 0.0001 0.6882; 0.8334 0.2500 0.6881; 0.6673 0.1668 0.9383; 0.8344 0.4159 0.9379; 0.6666 0.4921 0.1854; 0.8404 0.7540 0.1863; 0.6675 0.6655 0.4489; 0.8336 0.9162 0.4390; 0.6623 0.4970 0.6948; 0.8346 0.7502 0.6895; 0.6670 0.6668 0.9386; 0.8335 0.9175 0.9373"}}, "run_times": ["one phase's search with PET-MAD, and its r²SCAN+rVV10 relaxations in our DFT code, 2 runs (96 atoms): 209 to 232 s each on 8 vCPUs (AMD EPYC, Intel Xeon).", "r²SCAN+rVV10 relaxations and responses to fields and strains, for 1 phase, in our DFT code (96 atoms): 3,476 s on 16 vCPUs (Intel Xeon).", "the phases relaxed again in r²SCAN, in our DFT code, with steps from PET-MAD (96 atoms): 203 s on 8 vCPUs (Intel Xeon).", "r²SCAN relaxations and responses to fields and strains, for 1 phase, in our DFT code (96 atoms): 3,825 s on 16 vCPUs (Intel Xeon).", "the phases relaxed again in PBEsol, in our DFT code, with steps from PET-MAD (96 atoms): 36 s on 8 vCPUs (AMD EPYC).", "PBEsol relaxations and responses to fields and strains, for 1 phase, in our DFT code (96 atoms): 2,620 s on 16 vCPUs (Intel Xeon).", "the phases relaxed again in LDA, in our DFT code, with steps from PET-MAD (96 atoms): 48 s on 8 vCPUs (Intel Xeon).", "LDA relaxations and responses to fields and strains, for 1 phase, in our DFT code (96 atoms): 1,677 s on 16 vCPUs (AMD EPYC).", "HSE06 relaxations and responses to fields and strains, for 1 phase, in our DFT code (96 atoms): 17,369 s on 16 vCPUs (Intel Xeon)."]}